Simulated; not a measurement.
{"formula": "Fr2PtH2", "space_group": "I4/mmm", "property": "refractive index and optical absorption", "method": {"name": "r²SCAN+rVV10 by independent particles, moved to HSE06's gap, without excitons, local fields, phonons or spin–orbit coupling", "program": "dft", "known_error": "In our tests on 54 crystals with direct gaps over 1.2 eV, it missed the refractive index measured below the gap by 3% on average, while Abbe numbers were about a quarter too high, and absorption near the edge was often only half the measured."}, "notes": ["If p, d or f levels of Pt form a band edge, spin–orbit coupling mixes them, which can shrink the spread between polarisations.", "The onsets share the error of HSE06's gap. In our tests on nine compounds of Pd, Pt or Ir without moments, none an oxide, fluoride or chloride, HSE06 missed the measured gap by 0.3 eV on average, either way.", "Coordinates of k are in the reciprocal axes of the conventional cell.", "The remaining notes are on the crystal's structure and ground state.", "Nearly all the compounds of Fr from which the hull is built are copies of like elements' compounds, so a missing competing phase is likelier than usual.", "The gap in r²SCAN+rVV10 is typically 20 to 30% too narrow, by our tests.", "With spin–orbit coupling a gap in r²SCAN+rVV10 is usually too narrow, so it needn't be nearer the real one than the gap without."], "caution": "Some of these results are doubtful; see the notes after them.", "values": {"refractive_index_at_long_wavelengths": 2.32, "electronic_permittivity": 5.36, "refractive_index_at_589_nm": 2.93, "refractive_index_at_589_nm_by_polarisation": {"across c": 3.19, "along c": 2.32}, "birefringence_at_long_wavelengths": 0.201, "birefringence_at_589_nm": 0.869, "abbe_number": null, "onset_of_direct_absorption_at_1_per_μm_eV": 2.07, "onset_above_band_gap_eV": 0.03, "onset_of_direct_absorption_at_10_per_μm_eV": 2.21, "direct_absorption_at_589_nm_per_μm": 4.0, "efficiency_of_an_ideal_solar_cell_0.5_μm_thick_by_direct_absorption_percent": 20.8}, "structure": {"cell": {"a": 4.442, "c": 13.386}, "sites": [["Fr", "4e", 0, 0, 0.3607], ["Pt", "2a", 0, 0, 0], ["H", "4e", 0, 0, 0.1241]], "relaxed_in": "r²SCAN+rVV10", "starting_structure": "a guess, made by putting other elements into another crystal's structure, with its cell estimated from like compounds, by learned potentials and a fit to DFT's volumes"}, "ground_state": {"method": "r²SCAN+rVV10", "program": "dft", "energy_above_hull_meV_per_atom": 0, "magnetic_order": "none"}, "notes_on_the_results": {"notes": ["Every transition is moved up by 0.46 eV, which makes the least direct gap 2.07 eV, as in HSE06. The band gap in HSE06 is 2.04 eV, and without phonons nothing is absorbed between the two.", "The transition across r²SCAN+rVV10's least direct gap, at a point near k = (0.45, 0, 0.04), is allowed: its Kane energy 2|p|²/m is 1.49 eV, as a mean over polarisations (2.2 across c and 0.00 along c).", "Some polarisation reaches 1 per μm at 2.07 eV, and at 2.92 eV all of them do, a spread of 0.85 eV. By axis, it is first reached at 2.07 eV across c and 2.92 eV along c.", "Up to 9 eV, the mean ε₂, smoothed by 0.1 eV, has peaks of 6.5 at 3.6 eV and 3.7 at 5.0 eV.", "Light of 589 nm lies above the direct gap, so the index there is the real part of a complex one, which we haven't tested and which can change fast with the wavelength. The mean index doesn't rise from 656 nm to 486, where it is 2.62 and 2.61, so it has no Abbe number.", "Sunlight (AM1.5G) offers 13.7 mA/cm² above the band gap of 2.04 eV, of which a film 500 nm thick on a mirror, with no reflection at its front, absorbs 13.0. With only the radiative loss of a perfect absorber with that gap, a film's efficiency would be 20.8%.", "Spin–orbit coupling, which is left out, narrows the least direct gap by 0.26 eV, and may move the onsets by as much. The absorption at 589 nm could then be much stronger."]}, "run_times": {"this_property": ["HSE06 single point with band energies (5 atoms, 75 k-points, bands at 6 k-points): 12 s on 16 vCPUs (Intel Xeon).", "r²SCAN+rVV10 single point with independent-particle optics, 2 runs (5 atoms, 147 k-points): 24 s (1 k-point for the optics, 15 empty bands) and 1.7 min (30 empty bands, k·p interpolation between the k-points) on 4 vCPUs (Intel Xeon).", "Together these used 12 vCPU-minutes."]}}